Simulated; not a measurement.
{"formula": "CuGa4", "space_group": "Cmmm", "property": "Bader charges", "method": {"name": "r²SCAN, with Bader's analysis of the density", "program": "our DFT code", "known_error": "In our tests on over 100 crystals, our DFT code's and VASP's mean charges of an element differed by 0.01 e in the median, and by about 0.3 e at most, in perchlorates, where our DFT code's match a calculation with all the electrons."}, "notes": ["A Bader charge is not an oxidation state: in a salt it's usually smaller, and in an alloy it also counts how the atoms share the space.", "Our own script averages the atoms' charges, and gives any maximum of the density on a bond between two like atoms of a non-metal or metalloid to those atoms.", "Electrons between the atoms, as in an electride, count as an atom's unless the density has a maximum there."], "structure": {"cell": {"a": 5.78, "b": 10.824, "c": 2.726}, "sites": [["Cu", "2a", 0, 0, 0], ["Ga", "8q", 0.2224, 0.3688, 0.5]], "relaxed_in": "r²SCAN", "starting_structure": "a calculated one from the Alexandria database"}, "values": {"mean_charges_e": {"Cu": -0.3, "Ga": 0.07}, "mean_basin_volumes_Å3": {"Cu": 13.7, "Ga": 17.9}}, "ground_state": {"method": "r²SCAN", "program": "our DFT code", "energy_above_hull_meV_per_atom": 65, "magnetic_order": "none"}, "notes_on_the_results": {"notes": ["The remaining notes are on the crystal's structure and ground state.", "The crystal's relaxation began in space group C2/c with 10 atoms in the primitive cell, and ended within 0.03 Å of the higher symmetry of space group Cmmm."]}, "run_times": {"this_property": ["Our DFT code, r²SCAN single point with Bader charges (5 atoms, 1,080 k-points): 25 s on 4 vCPUs (Intel Xeon)."]}}